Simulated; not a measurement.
{"formula": "Pd2TiGe", "space_group": "I4/mmm", "property": "optical response and colour of a metal", "method": {"name": "r²SCAN", "program": "dft", "known_error": "In our tests on 21 metals, its reflectance near 633 nm missed the measured one by 4 percentage points in the median, but by 19 to 28 in copper, TiN and AuAl₂, and in an earlier test by 38 in VN."}, "notes": ["The spectrum is that of independent particles, without local fields or spin–orbit coupling. The free electrons' damping isn't calculated, but taken as 0.1 eV. The transitions between bands are smeared by 0.1 eV, and their lifetimes, which would smooth peaks and dips, are left out.", "A reflectance is a flat surface's at normal incidence, and the colour is that of its mirror reflection in daylight. They and ε are means over polarisations. The film is free-standing and has that mean ε, and the sunlight is AM1.5G. The sphere is far smaller than the wavelength, and a value for a range is a mean over photon energy.", "The lowest plasmon is taken as the first energy at which ε₁ rises through zero with an ε₂ under 2, or under 5 if that zero is sharp. The strongest peak of energy loss can lie far higher. Over 8 eV ε₁ often grazes zero, so the plasmon can be many eV wide, and another zero could have counted. Its energy hasn't been tested against measurement."], "values": {"unscreened_plasma_energy_of_free_electrons_eV": 2.05, "polarisation_of_plasmon_and_onset": "none, as they are those of the mean ε", "lowest_plasmon_eV": 13.44, "interband_onset_eV": null, "reflectance_percent": {"450 nm": 51, "550 nm": 58, "633 nm": 57, "650 nm": 57}, "permittivity_at_633_nm": {"ε1": 6.7, "ε2": 30}, "interband_ε2": {"0.5 eV": 38, "0.75 eV": 38, "1 eV": 50, "1.25 eV": 27, "1.5 eV": 27, "2 eV": 29, "3 eV": 19, "5 eV": 7.4}, "colour_CIELAB": {"L*": 80, "a*": -1, "b*": 6, "C*": 6}, "sunlight_absorbed_by_an_opaque_piece_percent": 44, "daylight_through_a_10_nm_film_percent": 17, "width_of_hyperbolic_range_eV": 0.0, "absorption_of_a_small_sphere_in_water_um2_per_um3": {"400 to 700 nm": 11, "700 to 1350 nm": 3.8}, "mean_interband_ε2_from_800_to_2500_nm": 36}, "structure": {"cell": {"a": 3.917, "c": 7.789}, "sites": [["Pd", "4d", 0, 0.5, 0.25], ["Ti", "2a", 0, 0, 0], ["Ge", "2b", 0, 0, 0.5]], "relaxed_in": "r²SCAN", "starting_structure": "a calculated one from the Alexandria database"}, "ground_state": {"method": "r²SCAN", "program": "dft", "energy_above_hull_meV_per_atom": 81, "magnetic_order": "none"}, "notes_on_the_results": {"notes": ["The free electrons' plasma energy is 2.05 eV (2.0 across c and 2.1 along c). The mean ε₁ first rises through zero at 0.25 eV, but with an ε₂ of 73 that is too damped to count as a plasmon. The lowest zero that is sharp, or has little loss, is the plasmon at 13.44 eV.", "Up to 8 eV, the mean ε₂ of the transitions between bands has local peaks of 50 at 1.0 eV and 9.0 at 5.8 eV. It is already over 1 at 0.3 eV, the lowest energy that is looked at, so no onset is given. A clear window, in which it stays under 1 just above the plasmon, is looked for only where the plasmon lies under 5 eV.", "At 633 nm, by axis, ε is 13 + 26i across c and −5.4 + 37i along c. Depending on the polarisation, it reflects 53% across c and 66% along c, a contrast of 13 points.", "The absorption of a small sphere of it in water has no strong, clear peak between 0.5 and 5 eV, but rises to 70 μm² per μm³ by 5 eV. The sphere's plasmon needs ε₁ near −3.5 and a small ε₂.", "From 1.88 eV to 2.61 eV, ε₁ is negative for one polarisation and positive for another, and that is the widest of several such stretches. But to count as hyperbolic it has to be larger in size than ε₂ in both, and no such range is 0.05 eV wide. Within that stretch it comes nearest at 2.10 eV, where ε is 8.9 + 29i across c and −8.4 + 28i along c."]}, "run_times": {"this_property": ["r²SCAN single point with independent-particle optics (4 atoms, 972 k-points, 486-point k-mesh for the optics, 67 bands, k·p interpolation between the k-points): 40 s on 4 vCPUs (Intel Xeon)."]}}